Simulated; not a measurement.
{"formula": "La4PdZn", "space_group": "F-43m", "property": "optical response and colour of a metal", "method": {"name": "r²SCAN", "program": "dft", "known_error": "In our tests on 21 metals, its reflectance near 633 nm missed the measured one by 4 percentage points in the median, but by 19 to 28 in copper, TiN and AuAl₂, and in an earlier test by 38 in VN."}, "notes": ["The spectrum is that of independent particles, without local fields or spin–orbit coupling. The free electrons' damping isn't calculated, but taken as 0.1 eV. The transitions between bands are smeared by 0.1 eV, and their lifetimes, which would smooth peaks and dips, are left out.", "A reflectance is a flat surface's at normal incidence, and the colour is that of its mirror reflection in daylight. They and ε are means over polarisations. The film is free-standing and has that mean ε, and the sunlight is AM1.5G. The sphere is far smaller than the wavelength, and a value for a range is a mean over photon energy.", "r²SCAN misplaces the f levels of La, so the transitions from or to them are unreliable.", "The lowest plasmon is taken as the first energy at which ε₁ rises through zero with an ε₂ under 2, or under 5 if that zero is sharp. The strongest peak of energy loss can lie far higher. Over 8 eV ε₁ often grazes zero, so the plasmon can be many eV wide, and another zero could have counted. Its energy hasn't been tested against measurement."], "values": {"unscreened_plasma_energy_of_free_electrons_eV": 1.34, "lowest_plasmon_eV": 10.63, "interband_onset_eV": null, "reflectance_percent": {"450 nm": 58, "550 nm": 69, "633 nm": 71, "650 nm": 71}, "permittivity_at_633_nm": {"ε1": -15, "ε2": 20}, "interband_ε2": {"0.5 eV": 103, "0.75 eV": 75, "1 eV": 59, "1.25 eV": 43, "1.5 eV": 34, "2 eV": 19, "3 eV": 7.9, "5 eV": 6.3}, "plasmonic_quality_−ε1/ε2_at_633_nm": 0.76, "colour_CIELAB": {"L*": 86, "a*": -2, "b*": 8, "C*": 8}, "sunlight_absorbed_by_an_opaque_piece_percent": 33, "daylight_through_a_10_nm_film_percent": 26, "absorption_of_a_small_sphere_in_water_um2_per_um3": {"400 to 700 nm": 21, "700 to 1350 nm": 3.5}, "mean_interband_ε2_from_800_to_2500_nm": 60}, "structure": {"cell": {"a": 14.202}, "sites": [["La", "16e", 0.1036, 0.1036, 0.1036], ["La", "24f", 0.3144, 0, 0], ["La", "24g", 0.5519, 0.25, 0.25], ["Pd", "16e", 0.8934, 0.8934, 0.8934], ["Zn", "16e", 0.3253, 0.3253, 0.3253]], "relaxed_in": "r²SCAN", "starting_structure": "a guess, made by putting other elements into a known structure and scaling its cell"}, "ground_state": {"method": "r²SCAN", "program": "dft", "energy_above_hull_meV_per_atom": 48, "magnetic_order": "none"}, "notes_on_the_results": {"notes": ["With the transitions between bands, the lowest plasmon lies at 10.63 eV, where the mean ε₁ rises through zero and ε₂, with the free electrons' part, is 0.71.", "Up to 8 eV, the mean ε₂ of the transitions between bands has a local peak of 9.0 at 4.0 eV. It is already over 1 at 0.3 eV, the lowest energy that is looked at, so no onset is given. A clear window, in which it stays under 1 just above the plasmon, is looked for only where the plasmon lies under 5 eV.", "The absorption of a small sphere of it in water has no strong, clear peak between 0.5 and 5 eV, but rises to 83 μm² per μm³ by 5 eV. The sphere's plasmon needs ε₁ near −3.5 and a small ε₂."]}, "run_times": {"this_property": ["r²SCAN single point with independent-particle optics (24 atoms, 5×5×5 k-mesh, 554 bands, k·p interpolation between the k-points): 11 min on 4 vCPUs (Intel Xeon)."]}}